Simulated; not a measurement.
{"formula": "Na2Al2Si3O10", "space_group": "C2", "property": "orbital make-up of the electronic states", "method": {"name": "r²SCAN, with Löwdin's projections of the states", "program": "our DFT code", "known_error": "In our tests on 61 crystals, our DFT code and VASP agreed within 0.05 eV on a centre and 1 point on a share nine times in ten, but another choice of orbitals often changes a share by 10 to 60% of itself, and typically moves a centre by 0.1 eV, or by 0.3 for an early metal's d and 0.7 for a metal's p."}, "notes": ["Our DFT code projects the states on free atoms' orbitals, made orthogonal by Löwdin's method, and our own script averages over energy, so counts and shares are approximate.", "A shell's centre is the mean energy of the middle 80% of its filled states, over all its element's atoms, and its marks are the means around their 10% and 90% points. Its count includes its share of the bonds, so a formally empty shell has one too.", "What a shell has below the lowest energy that is counted, as in the 2s bands of N, O and F, is left out, so its count can be short.", "Energies are from the valence-band top, and states are counted down to −12 eV. A shell may have gaps between its marks, so its centre is a mean and needn't be a level. Weight in a distant band can pull a mark far out, and the centre too.", "The shares of the highest filled and the lowest empty state are means over any states that are degenerate with them. Those within 0.3 eV can differ, since a flatter band nearby can outweigh that state.", "The remaining notes are on the crystal's structure and ground state.", "The gap in r²SCAN is typically 20 to 30% too narrow, by our tests."], "caution": "Some of these results are doubtful; see the notes after them.", "values": {"filled_shells": {"Al 3p": {"electrons_per_atom": 0.7, "centre_eV": -3.52, "lower_mark_eV": -5.2, "upper_mark_eV": -1.4}, "Si 3p": {"electrons_per_atom": 0.9, "centre_eV": -4.21, "lower_mark_eV": -6.2, "upper_mark_eV": -2.0}, "O 2p": {"electrons_per_atom": 5.2, "centre_eV": -2.46, "lower_mark_eV": -5.5, "upper_mark_eV": -0.5}}, "shares_within_0.3_eV_of_the_valence_band_top_percent": {"O 2p": 97, "Si 3p": 1, "the rest": 2}, "shares_within_0.3_eV_of_the_conduction_band_bottom_percent": {"O 2p": 2, "Al 3p": 1, "Si 3p": 1, "the rest": 96}, "shares_of_the_highest_filled_state_percent": {"O 2p": 98, "the rest": 2}, "shares_of_the_lowest_empty_state_percent": {"the rest": 99}}, "structure": {"cell": {"a": 15.98, "b": 6.397, "c": 11.483, "beta": 133.7}, "sites": [["Na", "4c", 0.1178, 0, 0.3588], ["Na", "4c", 0.2486, 0.2854, 0.8609], ["Al", "4c", 0.0987, 0.5161, 0.2221], ["Al", "4c", 0.1312, 0.763, 0.7177], ["Si", "2a", 0, 0.9003, 0], ["Si", "2b", 0, 0.1468, 0.5], ["Si", "4c", 0.0943, 0.5193, 0.4637], ["Si", "4c", 0.1264, 0.2734, 0.0223], ["O", "4c", -0.0058, 0.7119, 0.6455], ["O", "4c", 0.0313, 0.2878, 0.4148], ["O", "4c", 0.0449, 0.4479, 0.8873], ["O", "4c", 0.0603, 1.0421, 0.9553], ["O", "4c", 0.1008, 0.7662, 0.1597], ["O", "4c", 0.1146, 1.0166, 0.645], ["O", "4c", 0.1537, 0.3272, 0.1829], ["O", "4c", 0.1585, 0.5529, 0.6486], ["O", "4c", 0.1777, 0.5093, 0.4298], ["O", "4c", 0.249, 0.2538, 0.0709]], "relaxed_in": "r²SCAN", "starting_structure": "a calculated one from the Materials Project"}, "ground_state": {"method": "r²SCAN", "program": "our DFT code", "energy_above_hull_meV_per_atom": 45, "magnetic_order": "none"}, "notes_on_the_results": {"notes": ["The rest of the states lies in shells that aren't named, such as most elements' outer s, or in no orbital, as between the atoms. At the conduction-band bottom it is so large that the named shells are a poor description. Most metals' empty p shells aren't projected on, so their neighbours' counts and shares take in part of that weight.", "The remaining notes are on the crystal's structure and ground state.", "Learned potentials relaxed some other structures of this formula and put them higher, and DFT didn't calculate them, so one may still be lower."]}, "run_times": {"this_property": ["Our DFT code, r²SCAN single point with density of states (34 atoms, 5×5×5 k-mesh, 10×10×10 k-mesh for the density of states): 4.1 min on 16 vCPUs (AMD EPYC)."]}}